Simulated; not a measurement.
{"formula": "Pt3Sn4", "space_group": "R-3m", "property": "electron–phonon coupling and superconductivity", "method": {"name": "Harmonic phonons and their coupling to the electrons by linear response in r²SCAN, without spin–orbit coupling, and then the isotropic Eliashberg equations, with an assumed μ* of 0.13, the conventional value (arXiv:cond-mat/9604124), which we take at the phonons' root mean square energy", "program": "dft", "known_error": "In our tests on 39 superconductors it gave 0.3 to 5.5 times the measured transition temperature, and typically 1.3 times, on 20 its λ was typically 1.5 times the value inferred from experiment, and a few metals that hardly superconduct, or don't, got transitions of up to 12 K."}, "notes": ["The mesh of phonons stands for a supercell 14 Å wide. The electrons' smearing of 0.4 eV, with which the phonons were calculated, can hide a weak charge-density wave. For the sums over the Fermi surface, the phonons and their coupling were interpolated onto a much denser mesh.", "Spin–orbit coupling is left out, which may matter with Pt.", "Our own script gets the gap at 0 K, which is Δ and not 2Δ, from the isotropic transition by Mitrović's fit, the coherence length from that gap, and the penetration depth from λ and the plasma energy, as means over directions for a crystal without defects."], "caution": "Some of these results are doubtful; see the notes after them.", "structure": {"cell": {"a": 4.296, "c": 27.932}, "sites": [["Pt", "3a", 0, 0, 0], ["Pt", "6c", 0, 0, 0.0985], ["Sn", "6c", 0, 0, 0.1999], ["Sn", "6c", 0, 0, 0.3799]], "relaxed_in": "r²SCAN", "starting_structure": "a calculated one from the Alexandria database"}, "values": {"electron_phonon_coupling_lambda": 0.44, "lambda_by_the_element_that_moves": {"Pt": 0.24, "Sn": 0.2}, "three_lowest_branches_share_of_lambda_percent": 41, "most_strongly_coupled_share_of_the_zone_that_gives_half_of_lambda_percent": 40, "superconducting_temperature_K": 0.28, "superconducting_temperature_at_other_mu_star_K": {"0.10": 0.58, "0.16": 0.12}, "superconducting_temperature_anisotropic_K": 0.33, "superconducting_temperature_by_mcmillans_formula_K": 0.34, "superconducting_temperature_by_allen_and_dynes_formula_K": 0.34, "superconducting_gap_meV": 0.043, "london_penetration_depth_nm": 39, "coherence_length_nm": 3300, "sommerfeld_coefficient_with_phonon_enhancement_mJ_per_K2_per_mol_of_formula_units": 7.3, "states_of_both_spins_at_fermi_level_per_eV_per_atom": 0.31, "plasma_energy_eV": 6.1, "root_mean_square_fermi_speed_1e6_m_per_s": 0.99, "coupling_weighted_logarithmic_mean_phonon_energy_meV": 8.3, "coupling_weighted_root_mean_square_phonon_energy_meV": 11, "lambda_times_mean_square_phonon_energy_meV2": 53, "phonon_energy_below_which_half_of_lambda_lies_meV": 7.7, "highest_phonon_energy_meV": 24}, "ground_state": {"method": "r²SCAN", "program": "dft", "energy_above_hull_meV_per_atom": 14, "magnetic_order": "none"}, "notes_on_the_results": {"notes": ["The anisotropic transition temperature is from equations that let the gap vary over the Fermi surface, and follow the density of states away from the Fermi level. At a quarter of that temperature, the middle 90% of the states at the Fermi level have gaps of 0.036 to 0.063 meV, a spread of 59% of their mean. With a transition under 1 K, that spread is unsure, and isn't among the values.", "With an eighth of the points on the mesh for the Fermi surface, λ comes out 1% lower, and the transition within 0.1 K. The full mesh's density of states is within 3% of the converged one. The phonons' own mesh wasn't refined. At q = (0, 0, 1.5) and q = (0.5, 0, 0.5) in the reciprocal axes of the cell that is given, where a distortion would double the primitive cell, the phonons are merely interpolated, so an instability there could be missed."]}, "run_times": {"this_property": ["r²SCAN single point, 2 runs (7 atoms): 3 s (81 k-points) and 9 s (722 k-points) on 4 vCPUs (Intel Xeon).", "r²SCAN relaxation (7 atoms, 338 k-points, 3 steps): 7 s on 16 vCPUs (Intel Xeon).", "r²SCAN DFPT electron–phonon coupling with its ground state, Boltzmann resistivity and Eliashberg equations (7 atoms, 128 k-points, 16-point q-mesh, 3,456-point fine k- and q-mesh): 7.6 min on 60 vCPUs (Intel Xeon).", "Together these used 7.6 vCPU-hours."]}}